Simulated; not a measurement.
{"formula": "LaNiCuAl5", "space_group": "Imm2", "property": "orbital make-up of the electronic states", "method": {"name": "r²SCAN, with Löwdin's projections of the states", "program": "our DFT code", "known_error": "In our tests on 61 crystals, our DFT code and VASP agreed within 0.05 eV on a centre and 1 point on a share nine times in ten, but another choice of orbitals often changes a share by 10 to 60% of itself, and typically moves a centre by 0.1 eV, or by 0.3 for an early metal's d and 0.7 for a metal's p."}, "notes": ["Our DFT code projects the states on free atoms' orbitals, made orthogonal by Löwdin's method, and our own script averages over energy, so counts and shares are approximate.", "A shell's centre is the mean energy of the middle 80% of its filled states, over all its element's atoms, and its marks are the means around their 10% and 90% points. Its count includes its share of the bonds, so a formally empty shell has one too.", "Energies are from the Fermi level, and states are counted down to −12 eV, or −17 for La 5d and Al 3p. A shell may have gaps between its marks, so its centre is a mean and needn't be a level. Weight in a distant band can pull a mark far out, and the centre too.", "Densities of states are of both spins, and are converged to about 5%, except beside narrow peaks and in dips. Those at the Fermi level are averaged over about 0.1 eV, so beside a steep edge they take in its tail.", "The rest of the states lies in shells that aren't named, such as most elements' outer s, or in no orbital, as between the atoms. Most metals' empty p shells aren't projected on, so their neighbours' counts and shares take in part of that weight.", "The d shell of La is wide enough to take in part of the neighbours' states, so its weight in the filled states and at the Fermi level can be too high.", "The f shell of La is empty in the free atom, so its count is mixed in from other states, and its weight in the filled states and at the Fermi level depends much on the projection."], "structure": {"cell": {"a": 4.028, "b": 7.092, "c": 9.655}, "sites": [["La", "2a", 0, 0, 0], ["Ni", "2b", 0, 0.5, 0.2378], ["Cu", "2b", 0, 0.5, 0.7583], ["Al", "2b", 0, 0.5, 0.0018], ["Al", "4d", 0, 0.1836, 0.659], ["Al", "4d", 0, 0.1924, 0.3446]], "relaxed_in": "r²SCAN", "starting_structure": "a calculated one from the Open Quantum Materials Database"}, "values": {"filled_shells": {"La 5d": {"electrons_per_atom": 2.3, "centre_eV": -2.48, "lower_mark_eV": -6.1, "upper_mark_eV": -0.5}, "La 4f": {"electrons_per_atom": 0.2, "centre_eV": -1.63, "lower_mark_eV": -4.4, "upper_mark_eV": -0.2}, "Ni 3d": {"electrons_per_atom": 8.9, "centre_eV": -2.48, "lower_mark_eV": -3.6, "upper_mark_eV": -1.3}, "Cu 3d": {"electrons_per_atom": 9.7, "centre_eV": -4.26, "lower_mark_eV": -5.0, "upper_mark_eV": -3.2}, "Al 3p": {"electrons_per_atom": 2.2, "centre_eV": -3.59, "lower_mark_eV": -7.7, "upper_mark_eV": -0.9}}, "states_at_the_fermi_level_per_eV_per_atom": 0.3, "mean_states_per_eV_per_atom_in_ranges_from_the_fermi_level": {"−1.5 to 0 eV": 0.4, "−0.3 to 0 eV": 0.31, "0 to 0.3 eV": 0.3, "0 to 1.5 eV": 0.35}, "shares_at_the_fermi_level_percent": {"Al 3p": 45, "La 5d": 23, "Ni 3d": 11, "La 4f": 4, "Cu 3d": 3, "the rest": 15}, "states_at_the_fermi_level_per_eV_per_atom_of_its_element": {"La 5d": 0.54, "La 4f": 0.087, "Ni 3d": 0.26, "Cu 3d": 0.079, "Al 3p": 0.21}}, "ground_state": {"method": "r²SCAN", "program": "our DFT code", "energy_above_hull_meV_per_atom": 0, "magnetic_order": "none"}, "notes_on_the_results": {"notes": ["Within 1.5 eV of the Fermi level the density of states, per eV and atom and averaged over about 0.1 eV, is highest (0.77) at the upper end of that range. Within 1.5 eV of the Fermi level it is lowest (0.22) at +0.65 eV."]}, "run_times": {"this_property": ["Our DFT code, r²SCAN single point with density of states (8 atoms, 10×10×10 k-mesh, 19×19×19 k-mesh for the density of states): 64 s on 16 vCPUs (AMD EPYC)."]}}